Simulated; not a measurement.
{"formula": "Au2MnIn", "space_group": "P2/m", "property": "magnetic ground state among collinear orders", "method": {"name": "r²SCAN", "program": "dft", "known_error": "On metals of V to Ni other than oxides and halides in our tests, it told rightly whether a magnet has a net moment or is an antiferromagnet in 82 of 96, made strong magnets' net moments 14% too large on average, and gave moments to 13 of 22 that have no magnetic order. Its competing phases and elements may have used any of our builds. Put on one zero, their energies agreed within 0.13 meV per atom in nine of ten, but about one magnetic run in fifty ended in another state."}, "notes": ["The moments are spins alone, and a site's is that within a sphere whose radius is about 0.4 of its atom's shortest bond.", "The values with spin–orbit coupling rest on a further run, with no atom moved and the spins started along c. All the others leave it out.", "Moments that are too large can reverse the polarisation's sign, as they do in iron.", "In our tests r²SCAN made most magnetic metals' net moments too large, a few by over half. A weak moment can be several times too large, and even a large one may not be real."], "caution": "Some of these results are doubtful; see the notes after them.", "structure": {"cell": {"a": 3.307, "b": 3.353, "c": 6.593, "beta": 91.76}, "sites": [["Au", "2m", 0.482, 0, 0.7768], ["Mn", "1b", 0, 0.5, 0], ["In", "1f", 0, 0.5, 0.5]], "relaxed_in": "r²SCAN", "starting_structure": "a calculated one from the Alexandria database"}, "values": {"magnetic_order": "ferromagnetic", "kind_of_order_is_decided_in_this_method": false, "net_moment_μB_per_formula_unit": 4.34, "magnetisation_T": 0.69, "site_moments_μB": {"Au": 0.04, "Mn": 4.21}, "spin_polarisation_at_fermi_level_percent": -6, "with_spin_orbit": {"sizes_of_spin_moments_μB": {"Mn": 4.2}, "net_spin_moment_μB_per_formula_unit": 4.33}, "without_it_on_the_same_k_points": {"sizes_of_spin_moments_μB": {"Mn": 4.21}, "net_spin_moment_μB_per_formula_unit": 4.35}, "list_of_orders": [{"order": "spins opposed in none of the Mn–Mn pairs at 3.28 Å, none at 3.35 Å and half at 6.65 Å", "energy_meV_per_magnetic_atom": -1.4}, {"order": "parallel spins", "energy_meV_per_magnetic_atom": 0}, {"order": "spins opposed in none of the Mn–Mn pairs at 3.28 Å, none at 3.35 Å and all at 6.65 Å", "energy_meV_per_magnetic_atom": 17.9}, {"order": "spins opposed in all of the Mn–Mn pairs at 3.28 Å, none at 3.35 Å and none at 6.65 Å", "energy_meV_per_magnetic_atom": 26}]}, "ground_state": {"method": "r²SCAN", "program": "dft", "energy_above_hull_meV_per_atom": 73}, "notes_on_the_results": {"notes": ["By their coarse meshes of k-points, the list's energies can be several meV off.", "The polarisation is averaged over about 0.1 eV, and is negative since it favours the minority spin.", "The magnetic order is undecided, since the lowest states are too close to rank with confidence. One of them has opposed spins and no net moment, and the values are for another.", "No state is clearly lower than this one, of those found from nine collinear starts. The list's distances and energies, per Mn, are from rougher runs with fewer k-points, on the structure relaxed from parallel spins. With the two compared states relaxed and with the full k-points, the best other state lies 0.2 meV per Mn lower. That is so slight that parallel spins are shown by convention. The list leaves out further states, from +37 up."]}}